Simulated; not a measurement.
{"formula": "Mg2HgSe3", "space_group": "Cc", "property": "point defect", "of": {"defect": "La on Hg's site"}, "method": {"name": "HSE06 supercell at one k-point, with the atoms held where r²SCAN+rVV10 left them after a search in PBEsol, and corrected for its size", "program": "VASP 6.6.1, with our DFT code for the band gap and the permittivities, and pydefect 0.10.1 for the correction"}, "notes": ["Charges from +1 to −1 were calculated, in a supercell of 48 atoms whose images lie 11.2 Å apart. There, at one mean-value k-point, away from Γ, VASP relaxed ten defect structures with PBEsol, and then, with r²SCAN+rVV10, the best at each charge that the defect held. A relaxation stops, often at its first step in the second functional, once it is predicted to gain under 4 meV more in the first or 8 meV in the second, and that gain is counted. One that runs out of steps may have up to 50 meV left. The size correction (after Kumagai and Oba) uses a static permittivity of 9.6 to 10.8 by axis.", "Where La has a partly filled d or f shell, its levels are less sure, since its structures and spins come from semilocal functionals, and a hybrid too can misplace such a shell.", "Only the nearest neighbours are listed, so longer bonds may be left out.", "A shallow level's depth isn't the hybrid's own, since the model takes its mass and permittivity from the study in r²SCAN.", "The remaining notes are on the crystal's structure and ground state.", "The gap in r²SCAN+rVV10 is typically 20 to 30% too narrow, by our tests."], "structure": {"cell": {"a": 7.337, "b": 12.709, "c": 7.361, "beta": 109.6}, "sites": [["Mg", "4a", 0, 0.0821, 0], ["Mg", "4a", 0.0043, 0.2491, 0.5003], ["Hg", "4a", 0.0036, 0.4137, -0.0001], ["Se", "4a", 0.3707, 0.0876, 0.116], ["Se", "4a", 0.3745, 0.2571, 0.6309], ["Se", "4a", 0.3896, 0.4161, 0.1309]], "relaxed_in": "r²SCAN+rVV10", "starting_structure": "a calculated one from the Alexandria database"}, "values": {"host_band_gap_eV": 2.2, "stable_charges": [1, 0], "further_charges_may_be_stable": true, "transition_levels": [{"charges": "+1/0", "above_valence_band_eV": 2.17, "below_conduction_band_eV": 0.03, "kind": "shallow donor"}]}, "ground_state": {"method": "r²SCAN+rVV10", "program": "our DFT code", "energy_above_hull_meV_per_atom": 33, "magnetic_order": "none"}, "notes_on_the_results": {"notes": ["VASP then ran HSE06 on three of the defect's structures and on the perfect cell, with the atoms held. Those are the states that were stable in r²SCAN or might become so, with any other spin that lay lowest in PBEsol but that neither of the two could hold, and the hybrid hasn't tested any other charge. The valence-band top is the perfect cell's highest level, moved by r²SCAN's step from its k-point to the true top, and the gap of 2.2 eV is HSE06's by our DFT code. These values leave out spin–orbit coupling, which narrows the ground state's gap by 0.10 eV.", "As the Fermi level rises through the gap, the defect's charge goes from +1 to 0. (+1/0) is shallow: no deeper state of its electron was found, and a hydrogen-like model with a calculated band mass of 0.19 free-electron masses binds it by roughly 0.026 eV. No negative state was found to be stable in the gap (but no starting structure put a second electron into the first one's distortion).", "Counting from the valence-band top, the study from r²SCAN+rVV10's energies, in the same gap, has (+1/0) at 2.10 eV. That study's energy at a charge of 0 isn't plain r²SCAN's, whose self-interaction tends to spread a carrier. The trapped electron's energy is taken from its orbital, as calculated in the same structure without that carrier. Not all of that study's levels are settled.", "At a charge of +1, it has 4 Se at 2.84 to 2.87 Å, where Hg had 4 Se at 2.67 Å."], "on_the_method": {"known_error": "Twenty donors' levels were 0.13 eV from measured ones on average, but the eight deeper than 0.1 eV were 0.3 off and the worst 1.2."}}, "run_times": {"this_property": ["Our DFT code, r²SCAN single point, 2 runs (12 atoms): 9 s (3×3×3 k-mesh) and 46 s (5×5×5 k-mesh) on 4 vCPUs.", "Our DFT code, r²SCAN single point with band energies, 2 runs (12 atoms, 3×3×3 k-mesh): 12 s (bands at 13 k-points) and 52 s (bands at 78 k-points) on 4 vCPUs.", "Our DFT code, HSE06 single point with band energies (12 atoms, 3×3×3 k-mesh, bands at 2 k-points): 83 s on 16 vCPUs (AMD EPYC).", "Our DFT code, r²SCAN single point with band energies (12 atoms, 4×4×4 k-mesh, bands at 4 k-points): 14 s on 4 vCPUs (AMD EPYC 9R45).", "Our DFT code, r²SCAN DFPT Γ-point phonons, permittivity and Born charges with their ground state (12 atoms, 60 k-points, further k-points of its own for the field's response): 4.9 min on 4 vCPUs (AMD EPYC 9R45).", "pydefect, finite-size charge corrections, 15 runs: 2 to 3 s each on 4 vCPUs, summing to 31 s.", "Its runs, timed or not, include those on the perfect crystal, and the semilocal search for the defect's structures."]}}